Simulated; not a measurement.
{"fragment": "CH3CCHC(CH2)O", "formula": "C5H6O", "face": "Mo(110)", "about": "Part of a network of reactions for the thermal atomic layer deposition of Mo on itself. The slab was cut from the crystal at rev-vdW-DF2's lattice (a = 3.149 Å), and is 6.7 Å thick, with its lowest 50% of atoms held. In rev-vdW-DF2's tests of this slab with Cl, CO and an adatom, a finer k-mesh than the energies' moved an energy of adsorption by up to 0.03 eV (1.5%), a wider cell (where the site was the same) by 0.02 eV (0.8%), and more held layers by 0.02 eV (0.9%), where the percentages are of those energies' mean size. ", "method": "Plane-wave PAW DFT. rev-vdW-DF2 made the structures and vibrations, from starts that learned potentials proposed, and r²SCAN+rVV10, optB88-vdW and RPBE are single points on those structures. optB88-vdW is close kin to rev-vdW-DF2, so their agreement shows little, and RPBE has no dispersion, so it binds large fragments too weakly. A star marks what is adsorbed. Each fragment is alone in its cell on a clean face, where a film that grows is crowded and rough. Energies are electronic, with no zero-point energy unless they say so. The slab is Mo64, with its lowest 32 atoms held, in a cell of 1.12 nm² by 22.5 Å, with a dipole correction. Its k-mesh is 2×2 shifted for structures and 3×3 for energies, which are extrapolated from a Gaussian smearing of 0.2 eV. Each energy had a search for lower electronic states. rev-vdW-DF2's also tested for a magnet, and the other methods have spin only where it found one. Free molecules and solids were relaxed in rev-vdW-DF2 too, in cells and meshes of their own, and each method has one cutoff for them and the slab. Atoms count as bonded within 1.22 times the sum of their covalent radii plus 0.1 Å, and hollows of different stacking aren't told apart. Wavenumbers are with the slab held still, so by the reduced mass the stretch of a bond to one of its atoms is too low, by up to about half where that atom is much the lighter.", "search": "The learned potential PET-MAD relaxed 112 starts, which were made by docking it at random sites. It then tried 96 changes to the lowest. Another learned potential relaxed 144 more starts. DFT relaxed 5 of the proposed structures.", "known_errors": ["Against 9 binding energies of H, O and small molecules on Ru, Rh and Ir, derived from measurements, the mean absolute error was 0.33 eV (29% of the mean size) in rev-vdW-DF2, 0.49 (43%) in r²SCAN+rVV10, 0.33 (29%) in optB88-vdW and 0.29 (25%) in RPBE. In rev-vdW-DF2, all of them were too strong. RPBE's error is mostly that of NH₃ and two alkanes, which it binds too weakly or not at all. In rev-vdW-DF2, 7 differences between them of over 0.2 eV (0.61 on average) were 25% off, and 100% had the right sign. So rev-vdW-DF2 missed our pass mark (0.2 eV and 25%, with differences under 50% off and 85% right in sign). Trends between faces are barely tested. No measured case had a halogen, a precursor or a large ligand, or was on Mo or a compound.", "A random 75 early fragments were searched again, about three times as hard and from another seed. In rev-vdW-DF2 that found a state over 0.1 eV lower (3% of a mean formation energy) in 6 of them, by at most 0.8 eV. The larger ones among them had had about 50 to 65 starts on PET-MAD, where later ones have 112."], "first_starts_that_became_something_else_on_PET-MAD": {"CH3CCC(CH2)O* + H*": 3, "CH3CCHCCH2* + O*": 2, "CH2CCHC(CH2)O* + H*": 1}, "formation_energy_eV": {"reaction": "5 CH4(g) + H2O(g) → CH3CCHC(CH2)O* + 8 H2(g)", "rev-vdW-DF2": 2.43, "r²SCAN+rVV10": 2.8, "optB88-vdW": 2.5, "RPBE": 4.77, "range": "2.34 eV, 75% of their mean size (0.37 eV without RPBE)", "signs": "agree"}, "in_rev-vdW-DF2": {"bonded": "C to 2 Mo (×2); C to 1 Mo (×2); O to 2 Mo; C to 3 Mo", "bonds_to_the_slab_Å": {"C1–Mo(s)": [2.34, 2.56], "C4–Mo(s)": [2.23], "O5–Mo(s)": [2.13, 2.21], "C6–Mo(s)": [2.42, 2.45], "C8–Mo(s)": [2.21, 2.27, 2.28], "C9–Mo(s)": [2.67]}, "own_bonds_Å": {"C1–C4": 1.44, "C4–O5": 1.37, "C4–C6": 1.46, "C6–C8": 1.49, "C8–C9": 1.52}, "bader_charge_e": -1.73, "bader_charges_e": {"C1": -0.3, "C4": 0.41, "O5": -1.1, "C6": -0.23, "C8": -0.62, "C9": -0.01}, "work_function_eV": {"clean": 4.84, "with_it": 4.22}, "d_band_centre_of_the_bonded_atoms_when_clean_eV": -0.21, "largest_move_of_a_slab_atom_Å": 0.24, "wavenumbers_cm-1": "134 155 163 213 266 292 302 310 351 398 428 514 556 621 647 774 847 885 916 956 962 1034 1102 1182 1227 1294 1340 1360 1375 1437 2651 2806 2914 2924 2974 3057", "poses_and_their_eV_above_it_on_the_structures_mesh": [["C to 2 Mo (×2); C to 1 Mo (×2); O to 2 Mo; C to 3 Mo", 0.0], ["C to 1 Mo (×4); O to 2 Mo; C to 3 Mo; H to 1 Mo", 0.34], ["C to 2 Mo (×3); O to 2 Mo; C to 3 Mo", 0.47]], "structure_Å": "C1 0.00 0.00 2.10; H2 0.79 0.47 2.69; H3 -0.09 -1.09 2.30; C4 -1.27 0.68 2.01; O5 -2.39 -0.04 1.71; C6 -1.39 2.13 1.96; H7 -0.77 2.67 2.70; C8 -2.71 2.72 1.58; C9 -3.53 3.36 2.68; H10 -4.37 4.00 2.30; H11 -2.91 4.04 3.30; H12 -4.01 2.60 3.32; Mo(s) 0.57 -1.46 0.08; Mo(s) -0.27 1.13 0.07; Mo(s) -2.20 -1.48 0.04; Mo(s) -3.30 1.06 0.13; Mo(s) -1.32 3.68 0.07; Mo(s) -4.02 3.68 0.08"}, "run_times": ["a search for a fragment's poses with the learned potential PET-MAD (76 atoms): 403 s on 16 vCPUs (AMD EPYC).", "relaxations with a learned potential, and not DFT (76 atoms): 22 s on one shared H100.", "rev-vdW-DF2 relaxation of a slab, 6 runs (64 to 76 atoms): 29 to 516 s each on 16 vCPUs (AMD EPYC, Intel Xeon).", "rev-vdW-DF2 single point on a slab, with a search for lower electronic states, 3 runs (64 to 76 atoms): 19 to 307 s each on 16 vCPUs (AMD EPYC).", "r²SCAN+rVV10 single point on a slab, with a search for lower electronic states, 2 runs (64 to 76 atoms): 123 to 152 s each on 16 vCPUs (AMD EPYC).", "optB88-vdW single point on a slab, with a search for lower electronic states, 2 runs (64 to 76 atoms): 37 to 67 s each on 16 vCPUs (AMD EPYC).", "RPBE single point on a slab, with a search for lower electronic states, 2 runs (64 to 76 atoms): 32 to 40 s each on 16 vCPUs (AMD EPYC).", "rev-vdW-DF2 force constants of an adsorbate by finite differences in the DFT code, 2 runs (76 atoms): 473 to 1,059 s each on 16 vCPUs (AMD EPYC, Intel Xeon)."]}